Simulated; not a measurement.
{"material": "amorphous SiO₂/largely crystalline HfO₂ with an oxide layer of 75% Al and 25% Gd", "family": "dipole layers between amorphous silica and largely crystalline hafnia", "design": {"dopant": "Al", "codopant": "Gd", "share": 25}, "added_cations_1e14_per_cm2": {"Al": 5.44, "Gd": 1.81}, "method": "Learned potentials made this structure. NEP89 quenched the two films, and PET-MAD relaxed them, and then, with every mass set to 25 u, melted the middle of the stack at 5000 K, held it at 3200 K for 4.5 ps, cooled it to 1400 K in 9 ps and then to 100 K, and relaxed it. r²SCAN in VASP at 420 eV (PAW, Γ point, dipole correction) then relaxed it for up to 12 steps, towards 0.12 eV/Å. Atoms tagged 0 stayed where the potentials put them, and those tagged 2 moved as one body. A threshold shift is the vacuum step of a blank, which is the same stack with a layer of HfO₂, less this stack's. The learned potential is poor for open 4f shells, so it melted Y in place of Gd, and only the DFT relaxation tells the two apart. There Gd is trivalent, with its 4f electrons held in the core, so their levels are left out of the gap. Our DFT code has no PAW file of Eu, Gd or Yb with 4f in the core, so VASP calculated these cells. The undoped ones are our DFT code's.", "check_against_measurements": "This method missed its check: for six elements, differences between mean shifts were 0.32 V off, where 0.25 was allowed and predicting no change gives 0.44. That supports a large change's direction, and not its size. The other quantities are unchecked. Measured with Al alone, in other stacks: +40 mV for each 10¹⁴/cm² (Suarez-Segovia et al., IEEE Electron Device Letters), and +0.12 V for 0.56 nm of its oxide (Zheng et al., IEEE Transactions on Electron Devices, 2022). Measured with Gd alone, in other stacks: about −0.35 V from a cap of unknown dose, though +0.11 V without the gate's silicon overlayer (Caraveo-Frescas et al., Applied Physics Letters, 2012).", "limits": "There is no silicon channel, gate metal or fixed charge, and the layer was put at the interface by hand. The potentials have no explicit long-range electrostatics. PET-MAD's energies favour large dipoles more than r²SCAN's do, so it probably exaggerates differences between layers. The slab's free faces can set its gap. The melt's height is fixed by an assumed volume for each oxide, which the added thickness mostly repeats.", "note": "This is one small glass. Its step scatters from glass to glass by 0.6 to 1.2 V, depending on the layer, so only the mean of many is a prediction. A state's shares are of its weight inside VASP's PAW spheres, and another division would give other shares.", "zero_of_the_shifts": "The blank only adds HfO₂ to HfO₂, which should shift nothing, yet its vacuum step lies 0.26 ± 0.05 V from that of the stack with no layer, for an unknown cause. So the zero of these shifts is unsure by about that much, and those from the blank were mostly more negative than the measured ones. This layer's mean shift is negative from the blank and positive from the stack with no layer, so the calculation doesn't show which way it moves a threshold.", "threshold_shift_of_all_cells_V": {"mean": -0.094, "standard_error": 0.076, "cells": 127, "mean_from_the_stack_with_no_layer": 0.171}, "r2SCAN": {"vacuum_step_hafnia_less_silica_eV": -1.987, "slab_gap_eV": 3.469, "highest_filled_state_shares": {"O": 0.96, "Si": 0.0, "Hf": 0.04, "Al": 0.0, "Gd": 0.0}, "lowest_empty_state_shares": {"O": 0.12, "Si": 0.0, "Hf": 0.87, "Al": 0.01, "Gd": 0.0}, "threshold_shift_V": 0.285, "largest_force_left_eV_per_angstrom": 0.065, "dopants": {"Al": {"effective_coordination_number": 3.88, "oxygen_bond_angstrom": 1.769, "share_of_its_oxygens_on_Si": 0.55, "share_of_its_oxygens_on_Hf": 0.5}, "Gd": {"effective_coordination_number": 5.54, "oxygen_bond_angstrom": 2.292, "share_of_its_oxygens_on_Si": 0.54, "share_of_its_oxygens_on_Hf": 0.54}}, "Si_O_Si_bridges": 38, "oxygens_on_one_Si": 20, "O_O_bonds": 0}, "structure_from_the_learned_potentials": {"cell_angstrom": [10.5, 10.5, 29.0], "elements": "O O O O O Si Si Si Si O Si Si O O O O O O O O Si Si O O Si Si O O O O Si O O Si Si O O Si O O Si Si Si Si O Si O O O O O O Si Si O O O Si O O O O O Si O O O O O Si O O Hf O Hf Hf Hf Hf O O O O O O O O O O O Hf O O O O O O O O O O O O O O Hf Hf Hf O O O O O Hf Hf Hf O O O O O Hf Hf Hf Hf Hf Hf O Hf O Hf Hf O O O O O Hf Hf O O Hf O O O O Al Gd O Gd Al O O Al O Al O O O O Al O O O Al", "tags": "01101001111001001110010101100011110000111111101110000111000000000011100122111121112121122122212112121221121221212121121212212222112211112122211211111111111111111111", "positions_angstrom": [[1.5, 6.109, 8.765], [0.231, 1.194, 11.828], [9.943, 9.138, 11.971], [9.453, 1.032, 5.438], [6.584, 6.987, 12.784], [4.208, 8.184, 6.443], [9.647, 2.476, 6.233], [7.165, 5.613, 12.117], [0.378, 7.923, 11.406], [4.004, 9.496, 10.8], [8.218, 4.509, 9.608], [3.072, 6.487, 8.631], [7.533, 4.379, 8.134], [0.879, 6.809, 12.456], [8.498, 3.562, 5.819], [2.8, 2.696, 7.757], [2.167, 1.585, 10.028], [1.636, 3.236, 12.18], [3.491, 7.678, 12.556], [9.347, 2.106, 7.796], [7.524, 4.675, 6.548], [9.54, 5.605, 14.145], [7.769, 8.031, 7.876], [6.186, 4.403, 12.616], [6.704, 9.218, 7.906], [10.451, 6.406, 8.957], [8.706, 5.378, 12.713], [3.265, 4.152, 5.673], [8.193, 6.123, 6.163], [9.105, 8.671, 5.636], [1.801, 1.718, 11.593], [5.436, 4.048, 15.078], [9.21, 0.325, 9.926], [9.179, 0.212, 16.725], [9.963, 10.041, 5.949], [0.976, 9.902, 5.43], [5.645, 8.907, 6.721], [2.952, 1.328, 8.622], [5.962, 0.656, 11.123], [2.825, 0.894, 12.5], [6.12, 7.966, 13.98], [3.243, 8.126, 11.043], [9.517, 0.11, 11.489], [6.241, 3.318, 13.854], [2.761, 5.453, 14.314], [2.338, 2.895, 6.2], [8.334, 0.696, 12.43], [3.626, 6.841, 10.11], [7.341, 5.612, 10.511], [3.351, 7.867, 7.796], [0.69, 3.065, 6.068], [9.98, 10.101, 7.571], [4.397, 5.188, 6.311], [5.132, 10.333, 10.052], [5.985, 9.165, 9.333], [4.766, 7.497, 14.838], [5.934, 4.643, 6.108], [2.359, 10.478, 6.045], [3.961, 5.355, 7.879], [3.424, 9.337, 5.623], [2.252, 0.192, 7.677], [2.692, 1.472, 5.45], [4.458, 0.77, 8.885], [8.807, 7.499, 6.77], [10.143, 7.243, 7.633], [4.354, 6.725, 5.696], [10.004, 7.272, 10.236], [9.698, 5.014, 9.152], [8.437, 3.272, 10.604], [9.003, 0.622, 8.353], [7.481, 0.161, 7.923], [1.699, 8.578, 10.748], [3.994, 5.02, 23.141], [5.144, 3.269, 23.566], [8.551, 8.678, 19.449], [3.425, 8.889, 15.924], [3.251, 2.158, 16.681], [0.171, 8.36, 16.031], [10.394, 3.278, 23.57], [5.43, 1.836, 13.547], [1.59, 1.693, 17.31], [4.467, 1.418, 18.039], [2.702, 3.276, 23.517], [9.428, 3.058, 19.818], [5.465, 5.02, 21.752], [1.731, 3.3, 19.97], [3.682, 7.1, 17.114], [5.464, 8.522, 21.75], [10.391, 10.277, 23.565], [5.233, 7.485, 18.406], [7.949, 10.276, 23.516], [7.991, 8.526, 21.558], [5.465, 1.523, 21.747], [2.868, 2.764, 14.647], [2.7, 10.273, 23.513], [1.878, 8.938, 17.297], [9.239, 1.517, 17.693], [2.744, 1.528, 21.558], [1.413, 10.202, 19.922], [2.742, 8.527, 21.553], [3.6, 0.364, 15.357], [5.141, 10.272, 23.563], [5.139, 6.77, 23.565], [0.703, 4.966, 18.275], [4.252, 5.457, 15.864], [1.33, 10.278, 22.04], [9.756, 5.081, 19.525], [7.993, 5.024, 21.561], [10.39, 6.774, 23.566], [10.135, 10.257, 15.492], [7.948, 6.779, 23.516], [7.23, 8.1, 17.853], [6.583, 3.272, 22.04], [8.065, 1.606, 19.474], [1.333, 3.279, 22.042], [6.581, 6.828, 19.903], [9.498, 7.048, 19.854], [7.994, 1.528, 21.559], [9.22, 0.024, 19.914], [7.951, 3.276, 23.517], [2.473, 4.926, 19.169], [3.992, 8.521, 23.139], [9.242, 8.525, 23.144], [6.268, 4.925, 19.258], [6.579, 6.772, 22.041], [9.246, 5.024, 23.145], [2.698, 6.777, 23.509], [3.997, 1.522, 23.141], [1.741, 6.747, 19.877], [8.021, 6.27, 16.7], [6.581, 10.273, 22.04], [0.214, 8.527, 21.754], [5.236, 9.361, 17.062], [6.562, 3.081, 19.866], [8.1, 5.01, 18.343], [6.615, 10.442, 19.558], [9.246, 1.527, 23.145], [2.238, 8.598, 19.319], [0.216, 1.531, 21.754], [2.743, 5.022, 21.556], [1.328, 6.776, 22.037], [9.966, 7.097, 14.563], [5.949, 5.779, 17.246], [0.214, 5.026, 21.752], [3.355, 4.218, 17.202], [6.875, 9.153, 16.428], [9.299, 2.969, 12.504], [6.109, 9.535, 13.612], [0.601, 1.588, 19.165], [1.869, 3.968, 13.78], [9.531, 9.382, 17.665], [9.757, 6.964, 17.121], [3.697, 1.368, 13.883], [7.614, 0.161, 16.29], [5.124, 10.466, 18.609], [1.933, 8.138, 14.843], [4.398, 5.734, 19.265], [7.201, 7.849, 15.275], [8.431, 5.112, 15.232], [6.573, 0.515, 12.72], [7.732, 2.794, 13.951], [4.185, 9.056, 19.26], [0.155, 4.401, 14.021], [2.248, 6.992, 13.518]]}, "structure_after_r2SCAN": {"cell_angstrom": [10.5, 10.5, 29.0], "elements": "O O O O O Si Si Si Si O Si Si O O O O O O O O Si Si O O Si Si O O O O Si O O Si Si O O Si O O Si Si Si Si O Si O O O O O O Si Si O O O Si O O O O O Si O O O O O Si O O Hf O Hf Hf Hf Hf O O O O O O O O O O O Hf O O O O O O O O O O O O O O Hf Hf Hf O O O O O Hf Hf Hf O O O O O Hf Hf Hf Hf Hf Hf O Hf O Hf Hf O O O O O Hf Hf O O Hf O O O O Al Gd O Gd Al O O Al O Al O O O O Al O O O Al", "tags": "01101001111001001110010101100011110000111111101110000111000000000011100122111121112121122122212112121221121221212121121212212222112211112122211211111111111111111111", "positions_angstrom": [[1.5, 6.109, 8.765], [0.215, 1.212, 11.808], [9.937, 9.167, 11.97], [9.453, 1.032, 5.438], [6.568, 7.056, 12.751], [4.208, 8.184, 6.443], [9.647, 2.476, 6.233], [7.161, 5.684, 12.089], [0.373, 7.961, 11.391], [4.009, 9.518, 10.794], [8.198, 4.54, 9.606], [3.072, 6.487, 8.631], [7.533, 4.379, 8.134], [0.877, 6.849, 12.449], [8.498, 3.562, 5.819], [2.8, 2.696, 7.757], [2.152, 1.617, 10.017], [1.558, 3.275, 12.186], [3.5, 7.706, 12.541], [9.347, 2.106, 7.796], [7.524, 4.675, 6.548], [9.537, 5.728, 14.109], [7.769, 8.031, 7.876], [6.214, 4.463, 12.617], [6.704, 9.218, 7.906], [10.454, 6.419, 8.96], [8.71, 5.471, 12.677], [3.265, 4.152, 5.673], [8.193, 6.123, 6.163], [9.105, 8.671, 5.636], [1.769, 1.761, 11.574], [5.396, 4.118, 15.062], [9.191, 0.336, 9.929], [9.164, 0.345, 16.633], [9.963, 10.041, 5.949], [0.976, 9.902, 5.43], [5.645, 8.907, 6.721], [2.952, 1.328, 8.622], [5.954, 0.703, 11.111], [2.809, 0.958, 12.483], [6.09, 8.034, 13.939], [3.25, 8.149, 11.024], [9.496, 0.135, 11.49], [6.238, 3.385, 13.858], [2.75, 5.528, 14.308], [2.338, 2.895, 6.2], [8.317, 0.725, 12.436], [3.625, 6.847, 10.113], [7.317, 5.658, 10.483], [3.351, 7.867, 7.796], [0.69, 3.065, 6.068], [9.98, 10.101, 7.571], [4.397, 5.188, 6.311], [5.144, 10.349, 10.048], [6.0, 9.173, 9.345], [4.744, 7.563, 14.815], [5.934, 4.643, 6.108], [2.359, 10.478, 6.045], [3.961, 5.355, 7.879], [3.424, 9.337, 5.623], [2.252, 0.192, 7.677], [2.692, 1.472, 5.45], [4.458, 0.77, 8.885], [8.807, 7.499, 6.77], [10.143, 7.243, 7.633], [4.354, 6.725, 5.696], [10.004, 7.303, 10.227], [9.686, 5.038, 9.178], [8.398, 3.312, 10.619], [9.003, 0.622, 8.353], [7.481, 0.161, 7.923], [1.704, 8.606, 10.743], [4.01, 5.143, 23.043], [5.16, 3.392, 23.468], [8.561, 8.809, 19.361], [3.414, 8.986, 15.875], [3.27, 2.267, 16.604], [0.171, 8.498, 15.96], [10.41, 3.401, 23.472], [5.421, 1.918, 13.518], [1.617, 1.755, 17.193], [4.501, 1.525, 17.942], [2.718, 3.399, 23.418], [9.417, 3.184, 19.745], [5.481, 5.143, 21.654], [1.749, 3.435, 19.89], [3.668, 7.206, 17.073], [5.48, 8.644, 21.651], [10.407, 10.4, 23.466], [5.232, 7.587, 18.337], [7.965, 10.399, 23.417], [8.007, 8.648, 21.46], [5.481, 1.646, 21.649], [2.86, 2.846, 14.595], [2.715, 10.396, 23.414], [1.884, 9.052, 17.237], [9.205, 1.647, 17.609], [2.759, 1.651, 21.459], [1.424, 10.306, 19.844], [2.758, 8.65, 21.454], [3.612, 0.448, 15.316], [5.157, 10.395, 23.464], [5.155, 6.893, 23.466], [0.682, 5.088, 18.233], [4.249, 5.559, 15.833], [1.346, 10.401, 21.941], [9.739, 5.209, 19.486], [8.008, 5.147, 21.462], [10.406, 6.897, 23.468], [10.156, 10.398, 15.423], [7.964, 6.902, 23.417], [7.229, 8.221, 17.79], [6.599, 3.395, 21.942], [8.069, 1.733, 19.393], [1.349, 3.402, 21.943], [6.579, 6.941, 19.827], [9.509, 7.182, 19.783], [8.01, 1.65, 21.461], [9.223, 0.15, 19.829], [7.967, 3.399, 23.419], [2.469, 5.055, 19.072], [4.008, 8.644, 23.04], [9.258, 8.648, 23.045], [6.268, 5.045, 19.176], [6.595, 6.895, 21.942], [9.261, 5.147, 23.046], [2.714, 6.9, 23.41], [4.013, 1.645, 23.042], [1.762, 6.872, 19.796], [8.033, 6.411, 16.662], [6.596, 10.396, 21.942], [0.23, 8.65, 21.655], [5.23, 9.446, 16.993], [6.583, 3.209, 19.782], [8.099, 5.167, 18.3], [6.625, 10.549, 19.48], [9.262, 1.65, 23.046], [2.252, 8.714, 19.252], [0.231, 1.654, 21.655], [2.759, 5.145, 21.457], [1.344, 6.899, 21.939], [9.948, 7.231, 14.515], [5.954, 5.904, 17.174], [0.23, 5.149, 21.653], [3.346, 4.316, 17.155], [6.866, 9.258, 16.352], [9.308, 3.024, 12.519], [6.058, 9.609, 13.59], [0.606, 1.708, 19.066], [1.848, 4.052, 13.759], [9.512, 9.513, 17.578], [9.768, 7.114, 17.06], [3.694, 1.445, 13.843], [7.604, 0.265, 16.191], [5.134, 10.565, 18.519], [1.934, 8.226, 14.803], [4.399, 5.846, 19.185], [7.178, 7.932, 15.229], [8.408, 5.256, 15.191], [6.553, 0.587, 12.71], [7.723, 2.846, 13.999], [4.19, 9.164, 19.177], [0.154, 4.518, 14.04], [2.244, 7.057, 13.504]]}, "run_times": ["melt and quench of 2 cells with the learned potential PET-MAD, 64 runs (164 atoms): 2,095 to 5,584 s each on 4 vCPUs (AMD EPYC, Intel Xeon).", "r²SCAN relaxation in VASP, 128 runs (164 atoms): 663 to 18,390 s each on 16 vCPUs (AMD EPYC, Intel Xeon).", "HSE06 single point in VASP, 4 runs (164 atoms): 1,049 to 1,639 s each on 16 vCPUs (AMD EPYC, Intel Xeon)."]}